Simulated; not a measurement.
{"formula": "K4SmHo3Se8", "space_group": "R-3m", "property": "effective masses", "method": {"name": "r²SCAN+rVV10 without spin–orbit coupling or phonons, as the bare bands' conductivity masses, averaged over each edge's carriers at 300 K", "program": "Our DFT code and BoltzTraP2 26.3.1", "known_error": "We have no test with 4f electrons in the core, and in our tests against HSE06 with spin–orbit coupling, r²SCAN's mean masses were 8% off for the electrons of 12 semiconductors and 13% off for the holes of nine, which were mostly too light."}, "notes": ["A carrier's mass is the harmonic mean over directions.", "The distance to the next band is the least at one k-point, among the states within 0.1 eV of the edge.", "Real 4f levels, which are left out, can lie within the gap, and then take the place of a band edge.", "Spin–orbit coupling splits a degenerate valence top, and can make the holes' density-of-states mass lighter.", "The calculated cell is nearly 4 copies of a smaller one. That folds the bands, so the next band can be the same one, brought from another wavevector.", "The remaining notes are on the crystal's structure and ground state.", "Sm and Ho are calculated as trivalent, with their 4f electrons held in the core, so those moments and levels are left out. Their PAW files are pslibrary's, regenerated with an added f projector that was set by agreement with VASP.", "Sm's empty 4f level may really lie below the conduction band, and narrow the gap.", "The gap in r²SCAN+rVV10 is usually too narrow, unless a real 4f level lies inside it."], "structure": {"cell": {"a": 8.348, "c": 22.663}, "sites": [["K", "3a", 0, 0, 0], ["K", "9e", 0.5, 0, 0], ["Sm", "3b", 0, 0, 0.5], ["Ho", "9d", 0.5, 0, 0.5], ["Se", "6c", 0, 0, 0.2353], ["Se", "18h", 0.1639, 0.8361, 0.0972]], "relaxed_in": "r²SCAN+rVV10", "starting_structure": "a calculated one from the Alexandria database"}, "values": {"electron_mass_mₑ": 0.55, "electron_masses_by_direction_mₑ": {"in the ab plane": 0.49, "along c": 0.76}, "electron_density_of_states_mass_mₑ": 1.2, "effective_density_of_conduction_states_at_300_K_per_cm3": 3.2e+19, "distance_to_the_next_conduction_band_eV": 0.0, "hole_mass_mₑ": 0.69, "hole_masses_by_direction_mₑ": {"in the ab plane": 0.5, "along c": 2.9}, "hole_density_of_states_mass_mₑ": 1.3, "effective_density_of_valence_states_at_300_K_per_cm3": 3.9e+19, "distance_to_the_next_valence_band_eV": 0.0}, "ground_state": {"method": "r²SCAN+rVV10", "program": "our DFT code", "energy_above_hull_meV_per_atom": 2, "magnetic_order_without_4f_moments": "none"}, "notes_on_the_results": {"notes": ["Two bands meet at the conduction bottom, to within 5 meV.", "Two bands meet at the valence top, to within 5 meV."]}, "run_times": {"this_property": ["Our DFT code, r²SCAN+rVV10 single point with band energies, 6 runs (16 atoms, 25 k-points): from 10 s (bands at 19 k-points) to 60 s (bands at 320 k-points) on 16 vCPUs, summing to 3.2 min.", "BoltzTraP2, band interpolation and Boltzmann transport (16 atoms, 6 bands, 527 irreducible k-points): 10 s on 4 vCPUs (Intel Xeon).", "Together these used 52 vCPU-minutes."]}}